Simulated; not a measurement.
{"formula": "AgCuSe4", "space_group": "P2/c", "property": "orbital make-up of the electronic states", "method": {"name": "r²SCAN, with Löwdin's projections of the states", "program": "our DFT code", "known_error": "In our tests on 61 crystals, our DFT code and VASP agreed within 0.05 eV on a centre and 1 point on a share nine times in ten, but another choice of orbitals often changes a share by 10 to 60% of itself, and typically moves a centre by 0.1 eV, or by 0.3 for an early metal's d and 0.7 for a metal's p."}, "notes": ["Our DFT code projects the states on free atoms' orbitals, made orthogonal by Löwdin's method, and our own script averages over energy, so counts and shares are approximate.", "A shell's centre is the mean energy of the middle 80% of its filled states, over all its element's atoms, and its marks are the means around their 10% and 90% points. Its count includes its share of the bonds, so a formally empty shell has one too.", "Energies are from the Fermi level, and states are counted down to −12 eV, or −17 for Se 4p. A shell may have gaps between its marks, so its centre is a mean and needn't be a level. Weight in a distant band can pull a mark far out, and the centre too.", "Densities of states are of both spins, and are converged to about 5%, except beside narrow peaks and in dips. Those at the Fermi level are averaged over about 0.1 eV, so beside a steep edge they take in its tail.", "The rest of the states lies in shells that aren't named, such as most elements' outer s, or in no orbital, as between the atoms. Most metals' empty p shells aren't projected on, so their neighbours' counts and shares take in part of that weight.", "These states are calculated without spin–orbit coupling, which would split Se 4p.", "The remaining notes are on the crystal's structure and ground state.", "r²SCAN puts Cu's and Ag's filled d levels too high, so such a compound's gap is typically 0.6 to 1.1 eV too narrow, and can close."], "caution": "The crystal's structure or ground state is in some doubt; see the notes after the results.", "values": {"filled_shells": {"Ag 4d": {"electrons_per_atom": 9.8, "centre_eV": -3.96, "lower_mark_eV": -5.1, "upper_mark_eV": -2.5}, "Cu 3d": {"electrons_per_atom": 9.5, "centre_eV": -3.45, "lower_mark_eV": -4.8, "upper_mark_eV": -2.5}, "Se 4p": {"electrons_per_atom": 4.3, "centre_eV": -3.45, "lower_mark_eV": -6.3, "upper_mark_eV": -0.9}}, "states_at_the_fermi_level_per_eV_per_atom": 0.098, "mean_states_per_eV_per_atom_in_ranges_from_the_fermi_level": {"−1.5 to 0 eV": 0.52, "−0.3 to 0 eV": 0.085, "0 to 0.3 eV": 0.3, "0 to 1.5 eV": 0.24}, "shares_at_the_fermi_level_percent": {"Se 4p": 73, "Cu 3d": 15, "Ag 4d": 5, "the rest": 7}, "states_at_the_fermi_level_per_eV_per_atom_of_its_element": {"Ag 4d": 0.031, "Cu 3d": 0.086, "Se 4p": 0.11}}, "structure": {"cell": {"a": 8.184, "b": 4.249, "c": 9.108, "beta": 121.82}, "sites": [["Ag", "2e", 0, -0.0021, 0.25], ["Cu", "2b", 0.5, 0.5, 0], ["Se", "4g", 0.2259, 0.4549, 0.717], ["Se", "4g", 0.3081, 0.1449, 0.5458]], "relaxed_in": "r²SCAN", "starting_structure": "a calculated one from the Alexandria database"}, "ground_state": {"method": "r²SCAN", "program": "our DFT code", "energy_above_hull_meV_per_atom": 24, "magnetic_order": "none"}, "notes_on_the_results": {"notes": ["Within 1.5 eV of the Fermi level the density of states, per eV and atom and averaged over about 0.1 eV, is highest (0.82) at −1.10 eV. Unaveraged, it is under 0.002, as in a gap or a very light band, from about +0.85 to +1.20 eV.", "The remaining notes are on the crystal's structure and ground state.", "Learned potentials relaxed some other structures of this formula and put them higher, and DFT didn't calculate them, so one may still be lower."]}, "run_times": {"this_property": ["Our DFT code, r²SCAN single point with density of states (12 atoms, 225 k-points, 1,296-point k-mesh for the density of states): 57 s on 16 vCPUs (AMD EPYC)."]}}